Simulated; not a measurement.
{"formula": "CeHICl", "space_group": "P6_3mc", "property": "magnetic ground state among collinear orders", "method": {"name": "r²SCAN+rVV10", "program": "dft", "known_error": "On compounds of Ce, Yb and the actinides in our tests, it told rightly whether a magnet has a net moment or is an antiferromagnet in 29 of 41, and gave moments to 30 of 43 that have no magnetic order. Its competing phases and elements may have used any of our builds. Put on one zero, their energies agreed within 0.13 meV per atom in nine of ten, but about one magnetic run in fifty ended in another state."}, "notes": ["The moments are spins alone, and a site's is that within a sphere whose radius is about 0.4 of its atom's shortest bond.", "The values with spin–orbit coupling rest on a further run, with no atom moved and the spins started along c. All the others leave it out. A small change in Ce's spin doesn't show that the coupling matters little.", "r²SCAN leaves the 4f electron of trivalent Ce at the Fermi level, which can make an insulator a metal. A partly filled 4f shell has several states in r²SCAN, and a calculation can end in one that is up to 0.1 eV per atom above the lowest.", "The moment on Ce is the spin alone, without the orbital moment, which opposes the spin and is usually larger."], "caution": "Some of these results are doubtful; see the notes after them.", "structure": {"cell": {"a": 4.072, "c": 14.161}, "sites": [["Ce", "2a", 0, 0, 0], ["H", "2b", "1/3", "2/3", 0.0039], ["I", "2b", "1/3", "2/3", 0.6564], ["Cl", "2b", "1/3", "2/3", 0.3797]], "relaxed_in": "r²SCAN+rVV10", "starting_structure": "a calculated one from the Open Quantum Materials Database"}, "values": {"magnetic_order": "ferromagnetic", "kind_of_order_is_decided_in_this_method": false, "net_moment_μB_per_formula_unit": 1.0, "magnetisation_T": 0.11, "site_moments_μB": {"Ce": 0.94}, "with_spin_orbit": {"sizes_of_spin_moments_μB": {"Ce": 0.93}, "net_spin_moment_μB_per_formula_unit": 0.99}, "without_it_on_the_same_k_points": {"sizes_of_spin_moments_μB": {"Ce": 0.94}, "net_spin_moment_μB_per_formula_unit": 1.0}, "list_of_orders_from_another_structure_or_filling": [{"order": "spins opposed in 2/3 of the Ce–Ce pairs at 4.08 Å and half at 7.07 Å", "energy_meV_per_magnetic_atom": -139}, {"order": "spins opposed in 2/3 of the Ce–Ce pairs at 4.08 Å and 1/4 at 7.07 Å", "energy_meV_per_magnetic_atom": -139}, {"order": "spins opposed in 2/3 of the Ce–Ce pairs at 4.08 Å and 5/8 at 7.07 Å", "energy_meV_per_magnetic_atom": -59}, {"order": "spins opposed in 2/3 of the Ce–Ce pairs at 4.08 Å and 3/4 at 7.07 Å", "energy_meV_per_magnetic_atom": -4.5}, {"order": "parallel spins", "energy_meV_per_magnetic_atom": 0}]}, "ground_state": {"method": "r²SCAN+rVV10", "program": "dft", "energy_above_hull_meV_per_atom": 3}, "notes_on_the_results": {"notes": ["By their coarse meshes of k-points, the list's energies can be several meV off.", "The magnetic order is undecided, since the lowest states are too close to rank with confidence. One of them has opposed spins and no net moment, and the values are for another.", "This is the lowest state found from nine collinear starts. The list's distances and energies, per Ce, are from rougher runs with fewer k-points, on the structure to which parallel spins first relaxed. With the two compared states relaxed and with the full k-points, the best other state lies 0.5 meV per Ce higher. The gap depends on the order: in r²SCAN+rVV10 and on the same k-points, another state, with opposed spins and no net moment, has a gap that is 0.08 eV wider. The list leaves out further states, from 0.0 up.", "Parallel spins gain 146 meV per Ce by a distortion that changes the crystal's symmetry, to which an opposed order led, and the comparison allows for that. Much of that gain may come from another filling of the f orbitals, and not from the atoms' moves.", "The list is from before parallel spins gained 146 meV per Ce, so its differences hold much of that gain, and aren't couplings of the spins.", "Beside the open 4f shell of trivalent Ce, the gap in r²SCAN+rVV10 usually opens at the 4f levels, and one of this size was typically a third of HSE06's in our tests."]}}